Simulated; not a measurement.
{"formula": "Ta6Fe5Rh", "space_group": "Immm", "property": "plasma frequency and Fermi velocity", "method": {"name": "r²SCAN", "program": "The DFT code and BoltzTraP2 26.3.1", "known_error": "In our tests on 28 metals, its plasma frequencies missed the measured ones by 13% in the median and were mostly too high, most of all in the magnets Fe and FeSn, at 1.7 and 2.6 times the measured."}, "notes": ["BoltzTraP2 interpolated the bands from 4063 irreducible k-points. The sums over the Fermi surface are at 300 K, without spin–orbit coupling. The plasma frequency is Drude's, unscreened. All electrons are taken to have one mean free path λ, which isn't calculated. Correlations that make electrons heavier are left out.", "These are the figures of the magnetic order that is given, and can change much with that order.", "The remaining notes are on the crystal's structure and ground state.", "r²SCAN puts the magnetic metals Cr, Fe and Co too low in energy beside many of their compounds, so one that has been made can seem unstable, most of all where that element is among its competing phases.", "r²SCAN can give a metal moments that are too large, or that the real one lacks, and can choose the wrong order."], "structure": {"cell": {"a": 4.361, "b": 6.187, "c": 13.065}, "sites": [["Ta", "4g", 0, 0.2416, 0], ["Ta", "8l", 0, 0.2543, 0.3297], ["Fe", "2b", 0, 0.5, 0.5], ["Fe", "4i", 0, 0, 0.1656], ["Fe", "4j", 0.5, 0, 0.3352], ["Rh", "2c", 0.5, 0.5, 0]], "relaxed_in": "r²SCAN", "starting_structure": "a calculated one from the Alexandria database"}, "values": {"plasma_frequency_eV": 4.12, "rms_fermi_velocity_1e5_m_per_s": 3.82, "resistivity_times_mean_free_path_1e-16_ohm_m2": 12.0, "lowest_plasma_frequency_eV": 4.04, "highest_plasma_frequency_eV": 4.19, "resistivity_times_mean_free_path_along_best_axis_1e-16_ohm_m2": 11.4, "resistivity_times_mean_free_path_along_worst_axis_1e-16_ohm_m2": 12.7, "spin_polarisation_of_current_percent": 41}, "ground_state": {"method": "r²SCAN", "program": "dft", "energy_above_hull_meV_per_atom": 73, "magnetic_order": "ferromagnetic"}, "notes_on_the_results": {"notes": ["The plasma frequency is 4.19 eV along b, 4.12 along a and 4.04 along c, with a root mean square of 4.12.", "The resistivity times λ is 11.4 × 10⁻¹⁶ Ω m² along b, 12.0 along a and 12.7 along c, with a harmonic mean of 12.0.", "The mean plasma frequency is 3.46 eV for the majority spin and 2.23 eV for the minority spin, which add in squares. In these sums the two spins have 0.52 and 0.14 states per eV and atom, with root-mean-square velocities of 3.61 and 4.52 × 10⁵ m/s. With one relaxation time, the current's spin polarisation is 41%, in favour of the majority spin."]}, "run_times": {"this_property": ["r²SCAN single point with band energies, 21 runs (12 atoms, 480 k-points, spin-polarised): from 20 s (bands at 192 k-points) to 95 s (bands at 320 k-points) on 16 vCPUs, summing to 18 min.", "BoltzTraP2, band interpolation and Boltzmann transport, 4 runs (12 atoms, 18 bands): from 5 s (77 irreducible k-points) to 12 s (1,331 irreducible k-points) on 4 vCPUs (AMD EPYC), summing to 33 s.", "BoltzTraP2, band interpolation and Boltzmann transport (12 atoms, 19 bands, 4,063 irreducible k-points): 88 s on 32 vCPUs (AMD EPYC).", "Together these used 5.6 vCPU-hours."]}}